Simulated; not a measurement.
{"formula": "EuCrO3", "space_group": "Pnma", "property": "band gap", "method": {"name": "HSE06, without phonons or spin–orbit coupling", "program": "dft", "known_error": "In our tests on 44 magnetic insulators of 3d metals, HSE06 missed the measured gap, mostly an edge of absorption, by 0.7 eV on average, and was usually too wide."}, "notes": ["HSE06 can hold up moments and open a false gap in a compound that is really a metal, as many with one d electron or a mixed valence are.", "HSE06 with spin–orbit coupling isn't set up here for magnets.", "Spin–orbit coupling, which is left out, splits a partly filled f shell, and may change this gap markedly.", "Coordinates of k are in the reciprocal axes of the conventional cell.", "The remaining notes are on the crystal's structure and ground state.", "r²SCAN can make the volume of a compound of divalent Eu 5% too small. It also binds trivalent Eu too weakly, by about 0.6 eV for each Eu atom beyond its usual error, in our test against measurement.", "r²SCAN+U can choose the wrong magnetic order, or give one to a crystal that really has none."], "caution": "The crystal's structure or ground state is in some doubt; see the notes after the results.", "structure": {"cell": {"a": 5.429, "b": 7.678, "c": 5.376}, "sites": [["Eu", "4c", 0.0394, 0.25, 0.496], ["Cr", "4a", 0, 0, 0], ["O", "4c", 0.4822, 0.25, 0.5751], ["O", "8d", 0.2006, 0.5377, 0.6999]], "relaxed_in": "r²SCAN+U (U = 1 eV on Cr)", "starting_structure": "a calculated one from the Materials Project"}, "values": {"band_gap_eV": 1.76, "gap_type": "direct", "valence_top_at": "zone-boundary point k = (0.5, 0, 0.5)", "conduction_bottom_at": "zone-boundary point k = (0.5, 0, 0.5)", "least_direct_gap_eV": 1.76, "band_gap_with_spin_orbit_eV": null, "sizes_of_the_largest_moments_within_atomic_spheres_μB": {"Eu": 5.92, "Cr": 2.4}}, "measured": ["Measured: ordered moment 2.4 μB (for Cr, 3.5 K, neutron powder diffraction)."], "ground_state": {"method": "r²SCAN+U", "program": "dft", "energy_above_hull_meV_per_atom": 0, "band_gap_eV": 0.0, "magnetic_order": "ferrimagnetic", "kind_of_order_is_decided_in_this_method": false}, "notes_on_the_results": {"notes": ["Both edges belong to the majority spin.", "The structure was relaxed as a metal's, since r²SCAN+U leaves it no gap.", "The remaining notes are on the crystal's structure and ground state.", "Its Eu has a moment of about 6 μB, which marks it as trivalent, or nearly so. The real trivalent ion has no moment in its ground state, since its orbital moment, which is left out here, cancels its spin. r²SCAN+U also puts its one empty majority-spin 4f level at or just above the Fermi level, which closes any real gap or makes it far too narrow.", "The magnetic order is undecided, since the lowest states are too close to rank with confidence.", "In its magnetic order, a distortion shifts atoms by up to 0.01 Å, which is averaged out in the structure that is given.", "r²SCAN puts europium's filled 4f states too high, which often closes a gap, and then makes its magnetic order unreliable. In that functional the crystal's electrons nearly fill whole bands, so the real one may well be a semiconductor."]}, "run_times": {"this_property": ["HSE06 single point with band energies, 2 runs (20 atoms, 64 k-points, spin-polarised): 2.0 min (bands at 5 k-points) and 2.3 min (bands at 3 k-points) on 16 vCPUs (AMD EPYC)."]}}